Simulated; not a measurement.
{"formula": "TlScMo2O8", "space_group": "P-3m1", "property": "elastic stiffness", "method": {"name": "r²SCAN, from the stresses under strains of about 1% with the atoms relaxed, at 0 K", "program": "dft", "known_error": "In our tests of r²SCAN on semiconductors and insulators without moments, the bulk modulus was typically 6% from the measured one (167 crystals), and the shear modulus 4%, mostly too high (57)."}, "notes": ["The constants are the independent ones, in Voigt's notation, with x along a and y in the plane of a and b.", "The first three moduli are a polycrystal's, as Hill's means of Reuss's and Voigt's bounds, and they give the sound speeds and the Debye temperature. The hydrostatic bulk modulus is a single crystal's, in the limit of zero pressure. The minimum conductivity is Cahill's estimate of what vibrations alone would carry in the same solid fully disordered, at high temperature, and isn't the crystal's.", "An elastically stable crystal can still have unstable vibrations.", "The values leave out spin–orbit coupling.", "The remaining notes are on the crystal's structure and ground state.", "A real form can lie above another if it is made at high pressure or temperature. DFT can also misrank two forms, as r²SCAN puts rutile above anatase, and hcp Co above bcc.", "In a wide-gap oxide of Ti, V, Nb, Ta, Mo or W, the gap in r²SCAN is typically 0 to 15% below the measured edge of absorption, by our tests."], "caution": "The crystal's structure or ground state is in some doubt; see the notes after the results.", "structure": {"cell": {"a": 5.815, "c": 7.42}, "sites": [["Tl", "1a", 0, 0, 0], ["Sc", "1b", 0, 0, 0.5], ["Mo", "2d", "1/3", "2/3", 0.2545], ["O", "2d", "1/3", "2/3", 0.0225], ["O", "6i", 0.1658, 0.8342, 0.3311]], "relaxed_in": "r²SCAN", "starting_structure": "a calculated one from the Materials Project"}, "values": {"bulk_modulus_GPa": 38.4, "shear_modulus_GPa": 19.1, "young_modulus_GPa": 49.1, "poisson_ratio": 0.29, "elastically_stable": true, "elastic_constants_GPa": {"C11": 93.3, "C12": 45.0, "C13": 19.2, "C33": 38.6, "C44": 14.9, "C14": 2.8}, "density_g_per_cm3": 4.35, "hydrostatic_bulk_modulus_GPa": 33.1, "bulk_modulus_bounds_GPa": [33.1, 43.6], "shear_modulus_bounds_GPa": [18.0, 20.2], "universal_anisotropy_index": 0.95, "bulk_over_shear_modulus": 2.01, "young_moduli_along_x_y_z_GPa": [67.7, 67.7, 33.3], "linear_compressibilities_along_x_y_z_per_TPa": [4.22, 4.22, 21.7], "longitudinal_sound_speed_km_per_s": 3.83, "transverse_sound_speed_km_per_s": 2.1, "mean_sound_speed_km_per_s": 2.34, "debye_temperature_K": 265, "minimum_lattice_thermal_conductivity_W_per_m_K": 0.65}, "ground_state": {"method": "r²SCAN", "program": "dft", "energy_above_hull_meV_per_atom": 7, "magnetic_order": "none"}, "notes_on_the_results": {"notes": ["The remaining notes are on the crystal's structure and ground state.", "The crystal lies 7 meV per atom above another structure of this formula, one from the Materials Project in space group Pnma."]}, "run_times": {"this_property": ["r²SCAN relaxation in a fixed cell for the elastic constants, 4 runs (12 atoms, 100 k-points, 6 steps): 10 to 17 s each on 16 vCPUs (AMD EPYC), summing to 55 s.", "r²SCAN relaxation in a fixed cell for the elastic constants (12 atoms, 100 k-points, 1 step): 12 s on 4 vCPUs (AMD EPYC).", "Together these used 15 vCPU-minutes."]}}